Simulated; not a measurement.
{"formula": "Ti2Ga0.25Ge0.75C", "space_group": "P6_3/mmc", "property": "random alloy", "of": {"alloy": "Ti2Ga1-xGexC", "x": 0.75}, "method": {"name": "r²SCAN on a special quasirandom cell of 64 atoms, at 0 K and without the entropy of mixing", "program": "The DFT code, and icet 4.0 for the arrangement", "known_error": "We have no test on such alloys, and in our tests on eight alloys of two metals, the mixing energy missed the measured or fitted one by 17 meV per atom on average, and by 48 in Cu–Au."}, "notes": ["Neither end member was found to have moments, and the cell was calculated without spin.", "The cell holds only 4 Ga atoms, so it is a rough stand-in for a random alloy.", "The distances are means over each shared site's 12 nearest atoms."], "values": {"mixing_energy_meV_per_atom": -8.0, "interaction_parameter_eV_per_shared_site": -0.171, "formation_energy_eV_per_atom": -0.887, "density_g_per_cm3": 5.58, "volume_Å3_per_atom": 13.36, "volume_above_vegards_law_percent": -0.1, "mean_nearest_neighbour_distances_Å": {"Ti–Ga": 2.76, "Ti–Ge": 2.75, "Ga–Ga": 3.04, "Ga–Ge": 3.06, "Ge–Ge": 3.1}}, "structure": {"cell": {"a": 3.081, "c": 13.003}, "sites": [["Ti", "4f", "1/3", "2/3", 0.5883], [{"Ga": 0.25, "Ge": 0.75}, "2c", "1/3", "2/3", 0.25], ["C", "2a", 0, 0, 0]], "relaxed_in": "r²SCAN", "starting_structure": "one between the relaxed Ti2GaC and Ti2GeC, both begun in the structure of Ti2GaC, which is a calculated one from the Materials Project"}, "ground_state": {"method": "r²SCAN", "program": "dft", "energy_above_hull_meV_per_atom": 0}, "notes_on_the_results": {"notes": ["Among measured and predicted phases the hull is of Ti3GeC2 (P6_3/mmc), Ti5Ge3C (P6_3/mcm), TiGa2 (I4_1/amd) and Ti3GaC2 (P6_3/mmc), and lies 5 meV per atom below the end members in this structure, from which the mixing energy is taken. The alloy lies below that hull.", "The mixing energy takes the end members on the cell's own k-points, and would be −8.6 meV per atom with them on their usual meshes. In our tests on small cells of metals, the k-points left errors of up to 4 meV per atom in the mixing energy.", "The structure is the supercell's average, in Ti2GaC's symmetry, and the atoms lie up to 0.09 Å from its sites. A learned potential took the relaxation's first steps, and DFT finished it.", "The formation energy is relative to ω-Ti (lower in r²SCAN than its usual form), diamond Ge, α-Ga and graphite."]}, "run_times": {"this_property": ["r²SCAN single point, 6 runs (8 atoms): from 5 s (432 k-points, light settings) to 34 s (960 k-points) on 4 vCPUs, summing to 74 s.", "r²SCAN relaxation (8 atoms, 432 k-points, 6 steps): 17 s on 4 vCPUs (Intel Xeon Platinum 8375C).", "r²SCAN single point with band energies (8 atoms, 507 k-points, bands at 164 k-points): 13 s on 4 vCPUs (Intel Xeon 6975P-C).", "The learned potential PET-MAD, first guess at the structure, which DFT may not use (8 atoms): 8 s on 4 vCPUs (AMD EPYC).", "r²SCAN single point, 6 runs (8 atoms): from 6 s (432 k-points, light settings) to 64 s (960 k-points) on 4 vCPUs (Intel Xeon), summing to 1.9 min.", "r²SCAN single point (64 atoms, 120 k-points): 6.3 min on 16 vCPUs (Intel Xeon).", "r²SCAN relaxation (8 atoms, 432 k-points, 5 steps): 14 s on 4 vCPUs (Intel Xeon).", "r²SCAN relaxation, 2 runs (4 steps): 10 s (8 atoms, 1,024 k-points) and 79 s (64 atoms, 60 k-points) on 16 vCPUs.", "r²SCAN single point with band energies (8 atoms, 507 k-points, bands at 164 k-points): 18 s on 4 vCPUs (Intel Xeon).", "The learned potential PET-MAD, relaxations of the shaken end members, with the choice of their supercell (64 atoms): 25 s on 4 vCPUs (AMD EPYC).", "icet and the learned potential PET-MAD, search for a special quasirandom structure, and its relaxation to start DFT from (64 atoms): 31 s on 4 vCPUs (Intel Xeon).", "Together these used 2.4 vCPU-hours.", "Its runs, timed or not, include those on its pure end members."]}}